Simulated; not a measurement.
{"formula": "Yb2(SeO4)3", "space_group": "P2_1/c", "property": "electric field gradients and quadrupole couplings", "method": {"name": "r²SCAN", "program": "dft", "known_error": "In our tests on 74 crystals, none a known magnet or with a U, 83 quadrupole couplings lay typically 10% from the measured ones, but small ones can be far off, and in four salts with nearly degenerate d orbitals Fe's Mössbauer splittings were mostly 1.6 to 3 times too large."}, "notes": ["The gradients are for atoms at rest. Vzz is the tensor's principal value of largest size. A coupling is the size of eQVzz/h, for the isotope's tabulated quadrupole moment Q (Stone, IAEA, INDC(NDS)-0833, 2021). A site's number counts its element's sites in the structure's order.", "Spin–orbit coupling is left out, which can move the gradients at and beside Yb. In our tests it moved some heavy elements' by next to nothing, and Bi's in Bi₂Se₃ by over half.", "The gradients are those of the magnetic state, whose order, uneven filling of the orbitals or slight distortion can give a site a gradient or an asymmetry that the structure's symmetry forbids. Where it makes a site's atoms differ, the largest is given. An NQR line leaves out the hyperfine field of that order, which would split it.", "The remaining notes are on the crystal's structure and ground state.", "r²SCAN binds trivalent Yb too weakly, by about 0.6 eV for each Yb atom beyond its usual error, and divalent YbCl₂ by 0.4, in our tests against measurement. It also puts Yb's filled 4f levels too high, which narrows the gap of a compound of divalent Yb or closes it.", "Beside the open 4f shell of trivalent Ce, Eu or Yb, the gap in r²SCAN usually opens at the 4f levels, and was 4 to 8 times too narrow in our tests on five oxides.", "With spin–orbit coupling a gap in r²SCAN is usually too narrow, so it needn't be nearer the real one than the gap without.", "r²SCAN can choose the wrong magnetic order, or give one to a crystal that really has none."], "caution": "Some of these results are doubtful; see the notes after them.", "values": {"sites": {"Yb1": {"Vzz_1e21_V_per_m2": null}, "Yb2": {"Vzz_1e21_V_per_m2": null}, "Se1": {"Vzz_1e21_V_per_m2": -1.38, "asymmetry": 0.75}, "Se2": {"Vzz_1e21_V_per_m2": 2.09, "asymmetry": 0.69}, "Se3": {"Vzz_1e21_V_per_m2": -1.36, "asymmetry": 0.97}, "O1": {"Vzz_1e21_V_per_m2": 17.3, "asymmetry": 0.03, "Vzz_axis": "towards a neighbouring Se", "isotope": "17O", "quadrupole_coupling_size_MHz": 10.7, "highest_NQR_line_MHz": 3.22}, "O2": {"Vzz_1e21_V_per_m2": 17.6, "asymmetry": 0.08, "Vzz_axis": "towards a neighbouring Se", "isotope": "17O", "quadrupole_coupling_size_MHz": 10.9, "highest_NQR_line_MHz": 3.26}, "O3": {"Vzz_1e21_V_per_m2": 17.4, "asymmetry": 0.04, "Vzz_axis": "towards a neighbouring Se", "isotope": "17O", "quadrupole_coupling_size_MHz": 10.8, "highest_NQR_line_MHz": 3.22}, "O4": {"Vzz_1e21_V_per_m2": 17.2, "asymmetry": 0.01, "Vzz_axis": "towards a neighbouring Se", "isotope": "17O", "quadrupole_coupling_size_MHz": 10.6, "highest_NQR_line_MHz": 3.19}, "O5": {"Vzz_1e21_V_per_m2": 17.4, "asymmetry": 0.06, "Vzz_axis": "towards a neighbouring Se", "isotope": "17O", "quadrupole_coupling_size_MHz": 10.8, "highest_NQR_line_MHz": 3.22}, "O6": {"Vzz_1e21_V_per_m2": 17.5, "asymmetry": 0.08, "Vzz_axis": "towards a neighbouring Se", "isotope": "17O", "quadrupole_coupling_size_MHz": 10.8, "highest_NQR_line_MHz": 3.24}, "O7": {"Vzz_1e21_V_per_m2": 17.2, "asymmetry": 0.02, "Vzz_axis": "towards a neighbouring Se", "isotope": "17O", "quadrupole_coupling_size_MHz": 10.7, "highest_NQR_line_MHz": 3.2}, "O8": {"Vzz_1e21_V_per_m2": 17.3, "asymmetry": 0.06, "Vzz_axis": "towards a neighbouring Se", "isotope": "17O", "quadrupole_coupling_size_MHz": 10.7, "highest_NQR_line_MHz": 3.21}, "O9": {"Vzz_1e21_V_per_m2": 17.1, "asymmetry": 0.06, "Vzz_axis": "towards a neighbouring Se", "isotope": "17O", "quadrupole_coupling_size_MHz": 10.6, "highest_NQR_line_MHz": 3.18}, "O10": {"Vzz_1e21_V_per_m2": 17.4, "asymmetry": 0.08, "Vzz_axis": "towards a neighbouring Se", "isotope": "17O", "quadrupole_coupling_size_MHz": 10.8, "highest_NQR_line_MHz": 3.23}, "O11": {"Vzz_1e21_V_per_m2": 17.3, "asymmetry": 0.05, "Vzz_axis": "towards a neighbouring Se", "isotope": "17O", "quadrupole_coupling_size_MHz": 10.7, "highest_NQR_line_MHz": 3.2}, "O12": {"Vzz_1e21_V_per_m2": 17.5, "asymmetry": 0.06, "Vzz_axis": "towards a neighbouring Se", "isotope": "17O", "quadrupole_coupling_size_MHz": 10.8, "highest_NQR_line_MHz": 3.24}}}, "structure": {"cell": {"a": 9.26, "b": 9.548, "c": 15.748, "beta": 124.87}, "sites": [["Yb", "4e", 0.1324, 0.0317, 0.3848], ["Yb", "4e", 0.3681, 0.0327, 0.1158], ["Se", "4e", 0.0389, 0.747, 0.5057], ["Se", "4e", 0.245, 0.124, 0.848], ["Se", "4e", 0.4663, 0.6184, 0.8568], ["O", "4e", 0.0169, 0.6282, 0.9281], ["O", "4e", 0.0296, 0.6895, 0.0992], ["O", "4e", 0.065, 0.031, 0.7775], ["O", "4e", 0.1203, 0.1348, 0.0637], ["O", "4e", 0.2017, 0.2087, 0.3254], ["O", "4e", 0.2283, 0.6693, 0.5551], ["O", "4e", 0.3337, 0.0906, 0.9704], ["O", "4e", 0.3362, 0.6052, 0.8958], ["O", "4e", 0.3305, 0.0803, 0.5486], ["O", "4e", 0.3846, 0.084, 0.8199], ["O", "4e", 0.3996, 0.5076, 0.7623], ["O", "4e", 0.4614, 0.7218, 0.3177]], "relaxed_in": "r²SCAN", "starting_structure": "a calculated one from the Materials Project"}, "ground_state": {"method": "r²SCAN", "program": "dft", "energy_above_hull_meV_per_atom": 0, "magnetic_order": "ferromagnetic", "kind_of_order_is_decided_in_this_method": false}, "notes_on_the_results": {"notes": ["In 10²¹ V/m², Vzz comes out as +2.97 (asymmetry 0.92) at Yb1 and +3.97 (asymmetry 0.62) at Yb2. That isn't given as a value, since the f shell may be partly filled, and this calculation can't be relied on for which of its orbitals are filled.", "By Löwdin's projections, O12's p orbital along the axis of Vzz holds 1.37 electrons, and the two across it 1.79 each on average; O2's p orbital along the axis of Vzz holds 1.37 electrons, and the two across it 1.80 each on average; O6's p orbital along the axis of Vzz holds 1.38 electrons, and the two across it 1.80 each on average. These counts move charge from anions to cations, so they compare only between sites with like neighbours, and to about 0.03 electron. In our tests such counts followed large changes of a gradient, but not always those of about 10%.", "Where the asymmetry is near 1, Vzz's sign and axis say little.", "The remaining notes are on the crystal's structure and ground state.", "The magnetic order is undecided, since the lowest states are too close to rank with confidence.", "The ground state's band edges weren't searched for again with spin–orbit coupling, so its gap with that may be too wide."]}, "run_times": {"this_property": ["r²SCAN single point with electric field gradients (68 atoms, 36 k-points, spin-polarised): 31 min on 32 vCPUs (Intel Xeon).", "r²SCAN single point (68 atoms, 36 k-points, spin-polarised): 38 min on 32 vCPUs (Intel Xeon).", "Together these used 37 vCPU-hours."]}}